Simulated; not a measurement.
{"formula": "CoZrBr6", "space_group": "C2/c", "property": "phonon spectrum", "method": {"name": "harmonic phonons by finite displacements in r²SCAN+U+rVV10", "program": "The DFT code for the forces and phonopy 4.13 for the interpolation, with our own scripts for the force constants and sums", "known_error": "In our tests of r²SCAN on magnetic insulators, mostly with a U, the highest optical frequency at Γ, without any longitudinal shift, was typically 1% from the measured one and at worst 35% (17 crystals), and the entropy, which lacks the spins' part, up to 22% too low (4)."}, "notes": ["The force constants are from frozen waves at 6 distinct wavevectors, on a superlattice that is at least 13 Å across.", "The LO–TO splitting is from Born charges and ε∞ found by perturbation theory with PBEsol+U, on the crystal as relaxed in PBEsol+U, with a U of 3.32 eV on Co, so the longitudinal modes and the highest frequency are less sure than the rest.", "The sums over the modes are given whether or not the crystal survives to each temperature, and leave out anharmonicity, thermal expansion and the spins' part.", "An instability between the calculated wavevectors could be missed, as could a weak one to a uniform strain.", "The Debye temperature is that of a Debye spectrum with the same mean frequency, and can lie far from the usual one, which rests on the sound waves.", "The dispersion's lines are in the reciprocal axes of the conventional cell, and run from Γ up to the wave that doubles the primitive cell. A point with * is interpolated, which is least sure for the lowest branches, and can make a real mode imaginary. At ζ = 0 the longitudinal modes have their shift for that direction.", "Wavevectors q are in the reciprocal axes of the conventional cell. After ≡ comes the shortest equivalent one.", "The remaining notes are on the crystal's structure and ground state.", "The crystal's structure is within 0.1 Å of space group P-31c.", "In our tests on five chlorides and bromides, the gap in r²SCAN with a U was up to 1.5 eV too narrow.", "r²SCAN+U+rVV10 can choose the wrong magnetic order, or give one to a crystal that really has none.", "With a U, an order of the d orbitals can distort a crystal far more than it really does."], "caution": "Some of these results are doubtful; see the notes after them.", "structure": {"cell": {"a": 6.543, "b": 11.38, "c": 12.472, "beta": 90.32}, "sites": [["Co", "4e", 0, 0.0014, 0.25], ["Zr", "4e", 0, 0.3335, 0.25], ["Br", "8f", 0.1494, 0.1659, 0.3725], ["Br", "8f", 0.1716, 0.1582, 0.8705], ["Br", "8f", 0.1775, 0.4938, 0.3713]], "relaxed_in": "r²SCAN+U+rVV10 (U = 2.3 eV on Co)", "starting_structure": "a calculated one, made by putting other elements into a structure from the Materials Project or the Crystallography Open Database and relaxing it with the learned potential PET-OMat"}, "values": {"has_imaginary_modes": false, "highest_frequency_cm-1": 271, "optical_frequencies_at_gamma_cm-1": [21, 21, 43, 57, 59, 61, 62, 68, 70, 76, 77, 79, 81, 81, 83, 84, 86, 102, 104, 105, 105, 106, 106, 106, 108, 143, 144, 148, 150, 153, 153, 161, 161, 169, 171, 175, 176, 199, 201, 222, 223, 223, 224, 245, 270], "frequencies_at_zone_boundary_cm-1": {"q = (0, 0, 1/2)": [14, 14, 14, 14, 29, 29, 58, 58, 61, 61, 70, 70, 77, 77, 80, 80, 82, 82, 86, 86, 103, 103, 105, 105, 106, 106, 107, 107, 143, 143, 149, 149, 153, 153, 161, 161, 170, 170, 175, 175, 200, 200, 222, 222, 224, 224, 270, 270], "q = (1, 0, 0) ≡ (0, 1, 0)": [33, 34, 41, 43, 48, 51, 62, 63, 63, 69, 69, 70, 70, 72, 74, 74, 80, 81, 84, 88, 93, 94, 103, 104, 109, 109, 110, 111, 140, 141, 148, 148, 155, 156, 161, 162, 184, 184, 185, 187, 198, 199, 226, 229, 234, 239, 247, 257], "q = (1, 0, 1/2) ≡ (0, 1, 1/2)": [33, 33, 42, 42, 49, 49, 63, 63, 66, 66, 70, 70, 71, 71, 73, 73, 81, 81, 87, 87, 93, 93, 103, 103, 110, 110, 110, 110, 140, 140, 148, 148, 155, 155, 162, 162, 183, 183, 188, 188, 199, 199, 225, 225, 237, 237, 253, 253], "q = (1/2, 1/2, 0)": [34, 35, 41, 43, 47, 51, 62, 62, 64, 66, 68, 69, 72, 73, 73, 77, 83, 85, 87, 87, 93, 93, 103, 103, 108, 109, 110, 111, 148, 148, 151, 151, 155, 156, 160, 161, 176, 179, 183, 184, 198, 199, 227, 229, 236, 241, 247, 257], "q = (1/2, 1/2, 1/2)": [34, 34, 42, 42, 48, 48, 63, 63, 66, 66, 67, 68, 73, 74, 75, 75, 84, 85, 86, 87, 93, 93, 103, 103, 108, 109, 110, 110, 148, 148, 151, 151, 156, 156, 161, 161, 176, 179, 183, 186, 198, 198, 226, 226, 238, 238, 252, 253]}, "dispersion_cm-1": {"(ζ, 0, 0)": {"ζ = 0": [0, 0, 0, 21, 21, 43, 57, 59, 61, 62, 68, 71, 76, 79, 80, 81, 83, 84, 86, 87, 102, 104, 105, 105, 106, 106, 106, 108, 144, 148, 150, 153, 153, 159, 161, 161, 169, 175, 176, 183, 199, 201, 222, 223, 223, 245, 259, 270], "ζ = 1/2*": [34, 40, 44, 46, 50, 52, 55, 59, 61, 62, 67, 69, 69, 71, 74, 76, 82, 82, 92, 93, 94, 96, 98, 99, 108, 108, 115, 115, 148, 148, 151, 152, 157, 157, 164, 164, 169, 171, 185, 186, 198, 199, 226, 230, 237, 242, 247, 254], "ζ = 1": [33, 34, 41, 43, 48, 51, 62, 63, 63, 69, 69, 70, 70, 72, 74, 74, 80, 81, 84, 88, 93, 94, 103, 104, 109, 109, 110, 111, 140, 141, 148, 148, 155, 156, 161, 162, 184, 184, 185, 187, 198, 199, 226, 229, 234, 239, 247, 257]}, "(0, ζ, 0)": {"ζ = 0": [0, 0, 0, 21, 21, 43, 57, 59, 61, 62, 68, 71, 76, 77, 79, 81, 83, 84, 86, 88, 102, 104, 105, 106, 106, 106, 106, 108, 143, 144, 148, 150, 153, 161, 161, 162, 169, 171, 175, 191, 199, 201, 222, 223, 224, 245, 259, 270], "ζ = 1/2*": [18, 21, 31, 42, 43, 49, 57, 59, 62, 63, 64, 66, 72, 73, 79, 81, 84, 86, 87, 89, 96, 99, 100, 100, 108, 109, 109, 111, 141, 142, 148, 150, 157, 158, 159, 162, 177, 179, 181, 189, 198, 201, 226, 230, 235, 238, 253, 258], "ζ = 1": [33, 34, 41, 43, 48, 51, 62, 63, 63, 69, 69, 70, 70, 72, 74, 74, 80, 81, 84, 88, 93, 94, 103, 104, 109, 109, 110, 111, 140, 141, 148, 148, 155, 156, 161, 162, 184, 184, 185, 187, 198, 199, 226, 229, 234, 239, 247, 257]}, "(0, 0, ζ)": {"ζ = 0": [0, 0, 0, 21, 21, 43, 57, 59, 61, 62, 68, 71, 76, 77, 79, 81, 82, 83, 84, 86, 102, 104, 105, 105, 106, 106, 106, 108, 143, 144, 148, 150, 153, 153, 161, 161, 169, 171, 175, 176, 199, 201, 222, 223, 223, 224, 265, 270], "ζ = 1/4*": [8, 8, 16, 19, 19, 39, 58, 59, 61, 62, 69, 71, 76, 77, 79, 80, 82, 83, 85, 86, 102, 104, 105, 105, 105, 106, 107, 108, 143, 143, 148, 150, 153, 153, 161, 161, 170, 171, 175, 176, 199, 201, 222, 223, 223, 224, 267, 271], "ζ = 1/2": [14, 14, 14, 14, 29, 29, 58, 58, 61, 61, 70, 70, 77, 77, 80, 80, 82, 82, 86, 86, 103, 103, 105, 105, 106, 106, 107, 107, 143, 143, 149, 149, 153, 153, 161, 161, 170, 170, 175, 175, 200, 200, 222, 222, 224, 224, 270, 270]}}, "density_of_states": {"bin_width_cm-1": 20, "percent_of_modes": [1, 6, 9, 17, 14, 11, 0, 13, 8, 8, 0, 7, 5, 0]}, "mean_frequency_cm-1": 122, "mean_frequency_by_element_cm-1": {"Co": 138, "Zr": 162, "Br": 113}, "debye_temperature_of_the_mean_frequency_K": 234, "widest_gap_cm-1": 24, "branch_groups": [{"branches": 28, "range_cm-1": [0, 116], "kinetic_energy_percent": {"Br": 82}}, {"branches": 12, "range_cm-1": [140, 191], "kinetic_energy_percent": {"Br": 72, "Co": 26}}, {"branches": 2, "range_cm-1": [198, 201], "kinetic_energy_percent": {"Br": 100}}, {"branches": 6, "range_cm-1": [222, 271], "kinetic_energy_percent": {"Zr": 52, "Br": 39}}], "zero_point_energy_meV_per_atom": 22.7, "vibrational_free_energy_meV_per_atom": {"50 K": 21, "100 K": 15, "200 K": -13, "298 K": -51, "600 K": -214, "1000 K": -490}, "vibrational_entropy_J_per_K_mol_atoms": {"50 K": 7.6, "100 K": 18.3, "200 K": 33.1, "298 K": 42.5, "600 K": 59.6, "1000 K": 72.3}, "isochoric_heat_capacity_J_per_K_mol_atoms": {"50 K": 11.6, "100 K": 19.0, "200 K": 23.1, "298 K": 24.1, "600 K": 24.7, "1000 K": 24.9}, "isochoric_specific_heat_at_298_K_J_per_g_K": 0.306, "mean_on_site_force_constant_N_per_m": {"Co": 77, "Zr": 181, "Br": 76}, "rms_displacement_along_one_axis_at_298_K_Å": {"Co": 0.142, "Zr": 0.133, "Br": 0.147}, "rms_displacement_along_one_axis_at_0_K_Å": {"Co": 0.053, "Zr": 0.044, "Br": 0.051}, "rms_displacement_by_axis_at_298_K_Å": {"Co": {"a": 0.143, "b": 0.133, "c": 0.151}, "Zr": {"a": 0.126, "b": 0.124, "c": 0.148}, "Br": {"a": 0.146, "b": 0.144, "c": 0.151}}}, "ground_state": {"method": "r²SCAN+U+rVV10", "program": "dft", "energy_above_hull_meV_per_atom": 3, "magnetic_order": "antiferromagnetic"}, "notes_on_the_results": {"notes": ["The optical frequencies at Γ are without the shift of the longitudinal modes, which takes none above the highest.", "The zone's boundary is listed only where a wave doubles the cell. The softest mode there has 75% of its kinetic energy on Br and 15% on Zr.", "The forces are those of its calculated antiferromagnetic order at 0 K.", "Its d or f orbitals are ordered, and how its modes split depends on which of their states the search found.", "The remaining notes are on the crystal's structure and ground state.", "The crystal's relaxation began in space group P-31c with 16 atoms in the primitive cell, and didn't keep that symmetry."]}, "run_times": {"this_property": ["r²SCAN+U+rVV10 single point, 112 runs (spin-polarised): from 25 s (16 atoms, 32 k-points) to 4.3 min (32 atoms, 16 k-points) on 16 vCPUs (Intel Xeon), summing to 2.4 h.", "PBEsol+U single point, 4 runs (16 atoms, spin-polarised): from 14 s (12 k-points, light settings) to 38 s (24 k-points) on 4 vCPUs (Intel Xeon), summing to 90 s.", "PBEsol+U search for the lowest filling of the orbitals, 2 runs (16 atoms, 9 k-points, spin-polarised, light settings): 39 s to 2.5 min each on 4 vCPUs (Intel Xeon).", "PBEsol+U relaxation, 2 runs (16 atoms, spin-polarised): 30 s (24 k-points, 9 steps) and 41 s (108 k-points, 2 steps) on 16 vCPUs (Intel Xeon).", "PBEsol+U single point with band energies, 3 runs (16 atoms, 108 k-points, spin-polarised): from 23 s (bands at 10 k-points) to 54 s (bands at 50 k-points) on 16 vCPUs (Intel Xeon), summing to 1.9 min.", "PBEsol+U DFPT permittivity and Born charges with their ground state (16 atoms, 32 k-points, 256-point k-mesh for the field's response in a reduced basis, spin-polarised): 5.0 min on 32 vCPUs (Intel Xeon).", "phonopy, phonon spectrum and thermal properties from given force constants (16 atoms): 5 s on 4 vCPUs (AMD EPYC).", "phonopy, phonon density of states from given force constants (16 atoms): 3 s on 4 vCPUs (AMD EPYC).", "phonopy, phonon dispersion from given force constants (16 atoms): 2 s on 4 vCPUs (AMD EPYC).", "Together these used 42 vCPU-hours."]}}